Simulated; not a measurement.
{"formula": "LiPu(HF2)2F2", "space_group": "P2_1/c", "property": "magnetic ground state among collinear orders", "method": {"name": "r²SCAN", "program": "dft", "known_error": "On compounds of Ce, Yb and the actinides in our tests, it told rightly whether a magnet has a net moment or is an antiferromagnet in 29 of 41, and gave moments to 30 of 43 that have no magnetic order."}, "notes": ["The moments are spins alone, and a site's is that within a sphere whose radius is about 0.4 of its atom's shortest bond.", "The values with spin–orbit coupling rest on a further run, with no atom moved and the spins started along c. All the others leave it out. A small change in an actinide's spin doesn't show that the coupling matters little.", "A partly filled 5f shell has several states in r²SCAN, and a calculation can end in one that is up to 0.1 eV per atom above the lowest, with another gap and another ranking of the magnetic orders.", "The moments on plutonium are the spins alone, without the orbital moment, which opposes the spin and is usually as large or larger. The real moments on plutonium, and their order, may be quite different, or they may vanish. With five 5f electrons plutonium's real moment is about 1 μB at most, and with six it is zero, so a larger spin here doesn't mean a larger real moment.", "r²SCAN puts the filled 5f levels of plutonium too high and the empty ones too low, so the real gap may be much wider than r²SCAN's, as it was by 1.5 to 2 eV in our tests of three dioxides.", "With spin–orbit coupling a gap in r²SCAN is usually too narrow, so it needn't be nearer the real one than the gap without."], "caution": "Some of these results are doubtful; see the notes after them.", "structure": {"cell": {"a": 4.062, "b": 6.223, "c": 9.749, "beta": 110.03}, "sites": [["Li", "2a", 0, 0, 0], ["Pu", "2d", 0.5, 0, 0.5], ["H", "4e", 0.4293, 0.0771, 0.8159], ["F", "4e", -0.0005, 0.698, 0.9534], ["F", "4e", 0.3107, 0.1411, 0.8941], ["F", "4e", 0.4069, 0.5043, 0.7488]], "relaxed_in": "r²SCAN", "starting_structure": "a calculated one from the Alexandria database"}, "values": {"magnetic_order": "ferromagnetic", "kind_of_order_is_decided_in_this_method": false, "net_moment_μB_per_formula_unit": 5.0, "magnetisation_T": 0.5, "site_moments_μB": {"Pu": 4.4}, "with_spin_orbit": {"sizes_of_spin_moments_μB": {"Pu": 4.26}, "net_spin_moment_μB_per_formula_unit": 4.86}, "without_it_on_the_same_k_points": {"sizes_of_spin_moments_μB": {"Pu": 4.4}, "net_spin_moment_μB_per_formula_unit": 5.0}, "list_of_orders": [{"order": "spins opposed in all of the Pu–Pu pairs at 4.06 Å, none at 5.78 Å and none at 6.22 Å", "energy_meV_per_magnetic_atom": -0.3}, {"order": "spins opposed in all of the Pu–Pu pairs at 4.06 Å, half at 5.78 Å and all at 6.22 Å", "energy_meV_per_magnetic_atom": -0.2}, {"order": "spins opposed in all of the Pu–Pu pairs at 4.06 Å, half at 5.78 Å and none at 6.22 Å", "energy_meV_per_magnetic_atom": -0.2}, {"order": "spins opposed in all of the Pu–Pu pairs at 4.06 Å, all at 5.78 Å and none at 6.22 Å", "energy_meV_per_magnetic_atom": -0.2}, {"order": "parallel spins", "energy_meV_per_magnetic_atom": 0}]}, "ground_state": {"method": "r²SCAN", "program": "dft", "energy_above_hull_meV_per_atom": 94}, "notes_on_the_results": {"notes": ["By their coarse meshes of k-points, the list's energies can be several meV off.", "The lowest orders that were compared lie within 1 meV per magnetic atom of each other, so in this method the crystal would order only below about 10 K, if at all, unless other pairs of spins couple more strongly.", "The magnetic order is undecided, since the lowest states are too close to rank with confidence. One of them has opposed spins and no net moment, and the values are for another.", "No state is clearly lower than this one, of those found from eight collinear starts. The list's distances and energies, per Pu, are from rougher runs with fewer k-points, on the structure relaxed from parallel spins. With the full k-points, and relaxed only where that promised a gain, the best other state lies 0.2 meV per Pu lower. That is so slight that parallel spins are shown by convention. The gap depends on the order: in r²SCAN and on the same k-points, another state, with opposed spins and no net moment, has a gap that is 0.08 eV wider. The list leaves out further states, from +0.1 up."]}}